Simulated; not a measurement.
{"formula": "Li7TaO6", "space_group": "R3", "property": "pair of antisites", "of": {"defect": "Li and Ta on each other's sites", "charge": 0}, "method": {"name": "r²SCAN supercell, relaxed in a fixed cell", "program": "dft", "known_error": "It wasn't checked against measurement; in seven tests a larger cell changed it by up to 0.34 eV, and may change it by more where the two atoms aren't neighbours or leave their sites."}, "notes": ["Two nearby atoms of unlike elements, from among Li and Ta, were exchanged in a supercell of 112 atoms that repeats every 11.0 Å, and all atoms were relaxed in the fixed cell.", "Only the neutral defect was calculated, though in a crystal with a gap a charged one may cost less.", "An element's sites are numbered in the order in which the structure lists them.", "The values leave out spin–orbit coupling.", "The remaining notes are on the crystal's structure and ground state.", "In a wide-gap oxide of Ti, V, Nb, Ta, Mo or W, the gap in r²SCAN is typically 0 to 15% below the measured edge of absorption, by our tests."], "structure": {"cell": {"a": 5.516, "c": 14.574}, "sites": [["Li", "3a", 0, 0, 0], ["Li", "9b", 0.0059, 0.3893, 0.4619], ["Li", "9b", 0.0163, 0.7291, 0.564], ["Ta", "3a", 0, 0, 0.3475], ["O", "9b", 0.0487, 0.6766, 0.0949], ["O", "9b", 0.0555, 0.3539, 0.932]], "relaxed_in": "r²SCAN", "starting_structure": "a calculated one from the Materials Project"}, "values": {"energy_to_exchange_two_nearby_atoms_eV": 2.53}, "ground_state": {"method": "r²SCAN", "program": "dft", "energy_above_hull_meV_per_atom": 35, "magnetic_order": "none"}, "notes_on_the_results": {"notes": ["The cheapest pair is Li2–Ta (2.71 Å), whose exchange takes 2.53 eV.", "The mean distance to the atoms that were nearest to each site goes from 1.95 to 1.93 Å with Ta on Li2's site (4 O, which end at 1.83 to 2.05 Å) and from 2.01 to 2.20 Å with Li on Ta's site (6 O, which end at 1.84 to 2.54 Å). The distances that shorten by 0.4 Å or more, to under 3.6 Å, are 2 Li–Li from 2.69 to 2.12 Å, 1 O–Ta from 2.91 to 1.98 Å, 1 Li–Li from 3.19 to 2.47 Å, 1 Li–Ta from 3.86 to 2.94 Å, 1 Li–O from 2.91 to 1.96 Å, 1 Li–Ta from 4.09 to 3.01 Å and 16 more, which may include new bonds. Besides, 3 Li move by 0.6 to 1.1 Å.", "The crystal's gap in r²SCAN is 5.01 eV, and the swap leaves 10.0 electrons in it, about 0.6 eV above the valence band (from 0.4 to 0.9 eV in this cell). Its empty levels lie down to about 0.3 eV under the conduction band.", "A learned potential (PET-OMat) gave DFT its first guesses, and found no other low minimum by pushing the atoms around this pair, leaving aside any in which it goes back. Also relaxed: Li3–Ta (2.68 Å), 0.15 eV higher; Li1–Ta (3.19 Å), 0.77 eV higher."]}, "run_times": {"this_property": ["The learned potential PET-OMat, relaxations of a supercell with an antisite pair (112 atoms, 3 defect positions): 2.2 min on 16 vCPUs (AMD EPYC).", "r²SCAN relaxation in a fixed cell, 4 runs (112 atoms, 9 k-points): from 45 s (6 steps) to 92 s (10 steps) on 16 vCPUs (AMD EPYC), summing to 3.9 min.", "r²SCAN single point, 8 runs (112 atoms): from 46 s to 57 s (both of those: 9 k-points, spin-polarised) on 16 vCPUs (AMD EPYC), summing to 6.8 min.", "r²SCAN single point, 2 runs (14 atoms): 7 s (72 k-points) and 8 s (128 k-points) on 4 vCPUs (AMD EPYC).", "Together these used 3.5 vCPU-hours.", "Its runs, timed or not, include those on the perfect crystal."]}}